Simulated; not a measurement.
{"title": "an adsorbed RuO₃ taking F from the terrace, and leaving as RuO₃F, on Ru(10-10) with 1 F on the cell's terrace", "sort": "a metal adatom's uptake of a ligand, and its desorption", "process": "chemical etching, by neutral molecules or atoms in a vacuum, with no ions, light or solvent", "equation": "*RuO₃ + *F → RuO₃F(g)", "notation": "A star marks an atom or group that is bound to the metal, and (g) one molecule in the gas. The adatom is written with every ligand that touches it, whether or not that also touches the terrace.", "surface": "Ru(10-10), with one Ru adatom as *RuO₃, and 1 further F on the terrace in each cell (1.1 per nm²). A learned potential relaxed 240 arrangements, and DFT 3 of the lowest that have just those ligands on the adatom, a further F near it and a whole terrace. The lowest that kept those ligands and the terrace in DFT began the search for paths. But the energies count from a form that r²SCAN+rVV10 puts about 0.12 eV lower. It came from a later check, which compared the minima that DFT had already met with any new ones that a learned potential proposed and DFT relaxed, with the further F at any distance. Another may be lower still.", "series": [{"series": "A metal's adatom takes a ligand from the terrace and desorbs (the element that it takes: F; the atoms of that element that it already has: 0; its other ligands, which are O atoms: 3; the atoms of that element on the cell's terrace: 1)", "what_changes": "the metal and its face", "here": "Ru on Ru(10-10)"}, {"series": "A metal's adatom takes a ligand from the terrace and desorbs (the metal and its face: Ru on Ru(10-10); the atoms of that element that it already has: 0; its other ligands, which are O atoms: 3; the atoms of that element on the cell's terrace: 1)", "what_changes": "the element that it takes", "here": "F"}, {"series": "A metal's adatom takes a ligand from the terrace and desorbs (the metal and its face: Ru on Ru(10-10); the element that it takes: F; the atoms of that element that it already has: 0; the atoms of that element on the cell's terrace: 1)", "what_changes": "its other ligands, which are O atoms", "here": 3}, {"series": "A metal's adatom takes a ligand from the terrace and desorbs (the metal and its face: Ru on Ru(10-10); the element that it takes: F; the atoms of that element that it already has: 0; its other ligands, which are O atoms: 3)", "what_changes": "the atoms of that element on the cell's terrace", "here": 1}], "method": {"slab": "The slab was cut from the bulk crystal, with 8 atomic layers. The lowest 4 are held at the bulk's places. For this record DFT relaxed all but the 32 held atoms of the slab's 69 (Ru₆₅O₃F), in a periodic cell of 10.79 by 10.07 Å at 122° (0.92 nm²) that is 22.5 Å high.", "dft": "Plane-wave PAW DFT, with a cutoff of 570 eV (around which the plane waves fade out), a 3×3 mesh of k-points centred on Γ, Gaussian smearing of 0.2 eV and a dipole correction. Each gas is one molecule in a box, at the same cutoff. Structures were converged on r²SCAN+rVV10's own forces, to 0.03 eV/Å unless a doubt says otherwise, by our optimiser, in which a learned potential only chooses the next point. Each energy is then a single point with a search for lower electronic states, magnetic ones included.", "search": "Paths were searched with the potential PET-MAD (PET-MAD-S 1.6, learned from r²SCAN without spin), with D3(BJ) added. From 2 choices of reacting atoms it relaxed 94 poses with the bonds half made, tried to climb from 1 of them to saddles, and drove the bonds from 10 other starts, and found 10 paths, repeats included. The choices were of these sorts: with F pulled along the terrace; with F pulled off the terrace. 4 of the lowest paths were then tried in DFT. The record gives the lowest, preferring those without side reactions. Each saddle has a negative curvature in DFT, and was followed down on both sides. A lower path, or another reaction altogether, may exist. Beside those counts, a second search from 21 new starts, with another learned potential, offered DFT two further paths. The path that is given came from it. Lastly, a learned potential tried 117 hops, turns and uptakes, in search of a lower route, with any minima that the terrace's symmetry or an exchange of like atoms relates taken as one. That gave none.", "zero_point_terms": "They are harmonic, from the vibrations of 9 atoms at and around the reacting bonds, with all the others held.", "warnings": "The optimiser's points go through the program's interface for dynamics, which can warn of a trajectory's energy whenever the search jumps to an unrelated structure. A real change of electronic state at a given structure shows against its single point, and is then listed as a doubt."}, "known_errors": ["This sort of step hasn't been checked against measurements. In a related check of 14 measured bonds of H, O, Cl and I atoms to metals, r²SCAN+rVV10 overbound by a mean 12% (28% in the four with a halogen), where RPBE erred by 5%.", "In 25 such steps whose site and path were searched again, from other seeds and harder, the barrier moved by a mean 0.09 eV (16%). It fell by 0.1 to 0.2 eV in four, and rose by 0.1 to 0.5 eV in six. ", "Energies are electronic ones, extrapolated to no smearing, with no zero-point, thermal or entropy terms and no spin–orbit coupling. They hold for this slab and coverage, and the slab's size wasn't varied for this case.", "The adatom stands for one that a step edge, an ion or earlier etching has supplied, and the cost of making it isn't included. Real metals often etch through a thicker reacted layer, or as dimers and trimers, which weren't calculated."], "doubts": ["The leaving molecule has an open shell, for which semilocal DFT without spin–orbit coupling is less sure. That bears only on the energies to the gas.", "Some of these results are doubtful; see the notes after them."], "reacting_bonds": {"mechanism_searched": "The adatom binds one more F, which may also stay bound to the terrace. The path ends at the adsorbed RuO₃F, if that has a minimum, and the desorption is then given only as an energy.", "bonds_to_form": ["Ru65–F69"], "bonds_free_to_break_or_stay": ["Ru61–F69", "Ru63–F69"]}, "outcome": "One saddle was found on the path. The step's largest rise is from the surface before the step to the products apart. At the path's end the new ligand is on 1 terrace atom.", "values": [{"quantity": "barrier", "definition": "The energy of the saddle less that of the surface before the step.", "eV": {"r²SCAN+rVV10": 0.32, "rev-vdW-DF2": 0.29, "RPBE": 0.29}, "agreement": "The slab's 2 methods with dispersion span 0.03 eV, or 9% of r²SCAN+rVV10's value.", "zero_point_term_to_add_eV": {"r²SCAN+rVV10": -0.01}}, {"quantity": "reverse barrier", "definition": "The energy of the saddle less that of the path's end.", "eV": {"r²SCAN+rVV10": 0.29, "rev-vdW-DF2": 0.18, "RPBE": 0.09}, "agreement": "The slab's 2 methods with dispersion span 0.11 eV, or 38% of r²SCAN+rVV10's value.", "zero_point_term_to_add_eV": {"r²SCAN+rVV10": -0.02}}, {"quantity": "largest rise", "definition": "Each method's own largest rise from one state to a later one, between the reactants and the products, among the states that it calculated. In r²SCAN+rVV10 it's from the surface before the step to the products apart.", "eV": {"r²SCAN+rVV10": 7.7, "rev-vdW-DF2": 7.24, "RPBE": 5.42}, "agreement": "The slab's 2 methods with dispersion span 0.46 eV, or 6% of r²SCAN+rVV10's value.", "zero_point_term_to_add_eV": {"r²SCAN+rVV10": 0.01}}, {"quantity": "reaction energy", "definition": "The energy of the products apart less that of the surface before the step. It's negative where the step releases energy. The surface after was relaxed from this path's end, and may not be in its lowest form.", "eV": {"r²SCAN+rVV10": 7.7, "rev-vdW-DF2": 7.24, "RPBE": 5.42}, "agreement": "The slab's 2 methods with dispersion agree on the sign, and span 0.46 eV, or 6% of r²SCAN+rVV10's value. RPBE, without dispersion, has the same sign as r²SCAN+rVV10.", "zero_point_term_to_add_eV": {"r²SCAN+rVV10": 0.01}}, {"quantity": "reaction energy before anything leaves", "definition": "The energy of the path's end less that of the surface before the step. The path's end may not be the adsorbed product's lowest form.", "eV": {"r²SCAN+rVV10": 0.03, "rev-vdW-DF2": 0.11, "RPBE": 0.19}, "agreement": "The slab's 2 methods with dispersion agree on the sign, and span 0.08 eV.", "zero_point_term_to_add_eV": {"r²SCAN+rVV10": 0.01}}, {"quantity": "desorption energy of what leaves", "definition": "The energy of the products apart less that of the path's end. It includes the surface's relaxation afterwards, and no barrier to it was searched for. The path's end may not be the adsorbed product's lowest form.", "eV": {"r²SCAN+rVV10": 7.67, "rev-vdW-DF2": 7.12, "RPBE": 5.23}, "agreement": "The slab's 2 methods with dispersion agree on the sign, and span 0.55 eV, or 7% of r²SCAN+rVV10's value. RPBE, without dispersion, has the same sign as r²SCAN+rVV10.", "zero_point_term_to_add_eV": {"r²SCAN+rVV10": -0.01}}], "rate_constants": {"about": "log₁₀ of rates in s⁻¹ over one saddle at one site, by harmonic transition-state theory. Each takes its method's energies, and r²SCAN+rVV10's quantum vibrations of the atoms that the zero-point terms cover, with those under 50 cm⁻¹ raised to that. The spread is that of the methods with dispersion. It isn't the whole error, since tunnelling, other paths, anharmonic motion and the other atoms' entropy are left out. None is given where a barrier is too low for the theory, or from a molecule that the method binds by under 3kT. They haven't been checked against measurements, and aren't rates of growth or etching.", "tables": [{"of": "From the surface before the step over the saddle. The products lie above this saddle, so the whole step can be far slower.", "rates": [{"celsius": 25, "log10_per_second": {"r²SCAN+rVV10": 7.3, "rev-vdW-DF2": 7.7, "RPBE": 7.8}, "spread_in_decades": 0.4}, {"celsius": 250, "log10_per_second": {"r²SCAN+rVV10": 9.6, "rev-vdW-DF2": 9.8, "RPBE": 9.9}, "spread_in_decades": 0.2}, {"celsius": 600, "log10_per_second": {"r²SCAN+rVV10": 10.8, "rev-vdW-DF2": 11.0, "RPBE": 11.0}, "spread_in_decades": 0.2}]}, {"of": "Backwards from the path's end over the saddle.", "rates": [{"celsius": 25, "log10_per_second": {"r²SCAN+rVV10": 8.3, "rev-vdW-DF2": 10.2, "RPBE": 11.6}, "spread_in_decades": 1.9}, {"celsius": 250, "log10_per_second": {"r²SCAN+rVV10": 10.4, "rev-vdW-DF2": 11.4, "RPBE": null}, "spread_in_decades": 1.0}, {"celsius": 600, "log10_per_second": {"r²SCAN+rVV10": 11.5, "rev-vdW-DF2": 12.1, "RPBE": null}, "spread_in_decades": 0.6}]}]}, "notes": ["A separate search found no form of the adsorbed product that lies more than 0.05 eV below the path's end in r²SCAN+rVV10.", "In rev-vdW-DF2 the atoms' moments differ much from r²SCAN+rVV10's in the surface before the step, the saddle, the path's end and the surface after the step.", "In RPBE the atoms' moments differ much from r²SCAN+rVV10's in the surface before the step, the saddle, the path's end and the surface after the step."], "states": {"about": "All of these are r²SCAN+rVV10's, unless a key names another method. An atom's number is its place in the cell, and a bonded neighbour is any atom within about 1.3 times the sum of the covalent radii, which at a saddle can be a mere contact. Energies count from the surface before the step, with any arriving gas far away. An imaginary wavenumber is from DFT's curvature along a direction that the optimiser's model gave, so its size is a lower limit. Atoms' moments are Hirshfeld's. Where a molecule has no bound empty level, its LUMO is a state of its box. A d band's centre is taken from 10 eV below the Fermi level to 5 eV above. The dipole is the whole cell's, and is positive where its positive end is on top.", "in_order": [{"state": "the surface before the step", "is": "a minimum", "energy_eV": 0.0, "lengths_Å": {"Ru65–F69": 4.7, "Ru61–F69": 2.11, "Ru63–F69": 2.1}, "bonded_neighbours_Å": {"Ru61": "F69 2.11, 8 Ru at 2.62 to 2.73", "Ru63": "F69 2.10, 8 Ru at 2.60 to 2.76", "Ru65": "O68 2.01, O67 2.07, O66 2.16, Ru62 2.50, Ru54 2.53, Ru59 2.54, Ru56 2.57", "F69": "Ru63 2.10, Ru61 2.11"}, "bader_charges_e": {"Ru61": 0.24, "Ru63": 0.23, "Ru65": 0.79, "F69": -0.65}, "moments_muB": {"cell": 0.09, "Ru61": 0.67, "Ru63": -0.72, "Ru65": -0.45, "F69": 0.0}, "work_function_eV": 5.48, "d_band_centres_from_the_fermi_level_eV": {"Ru61": -1.74, "Ru63": -1.77, "Ru65": -1.61}, "cell's_moment_by_method_muB": {"r²SCAN+rVV10": 0.1, "rev-vdW-DF2": 0.0, "RPBE": 0.0}, "dipole_e_Å": -0.31}, {"state": "the path's start", "is": "a minimum", "energy_eV": 0.0, "lengths_Å": {"Ru65–F69": 4.69, "Ru61–F69": 2.1, "Ru63–F69": 2.1}}, {"state": "the saddle", "is": "a saddle", "energy_eV": 0.32, "lengths_Å": {"Ru65–F69": 2.75, "Ru61–F69": 1.96, "Ru63–F69": 3.79}, "angles_deg": {"Ru61–F69–Ru65": 104, "Ru63–F69–Ru65": 135}, "imaginary_wavenumber_per_cm": 118, "bonded_neighbours_Å": {"Ru61": "F69 1.96, 8 Ru at 2.59 to 2.75", "Ru63": "8 Ru at 2.59 to 2.75", "Ru65": "O68 2.03, O67 2.07, O66 2.11, Ru62 2.51, Ru54 2.56, Ru56 2.58, Ru59 2.58", "F69": "Ru61 1.96"}, "bader_charges_e": {"Ru61": 0.31, "Ru63": 0.0, "Ru65": 0.91, "F69": -0.65}, "moments_muB": {"cell": -0.69, "Ru61": 0.3, "Ru63": -0.64, "Ru65": -0.63, "F69": 0.0}, "work_function_eV": 5.5, "dipole_e_Å": -0.32}, {"state": "the path's end", "is": "a minimum", "energy_eV": 0.03, "lengths_Å": {"Ru65–F69": 2.09, "Ru61–F69": 2.25, "Ru63–F69": 4.32}, "bonded_neighbours_Å": {"Ru61": "F69 2.25, 8 Ru at 2.61 to 2.73", "Ru63": "8 Ru at 2.58 to 2.73", "Ru65": "O66 2.02, O67 2.06, O68 2.07, F69 2.09, Ru62 2.53, Ru56 2.58, Ru59 2.60, Ru54 2.60", "F69": "Ru65 2.09, Ru61 2.25"}, "bader_charges_e": {"Ru61": 0.17, "Ru63": -0.01, "Ru65": 1.05, "F69": -0.67}, "moments_muB": {"cell": 0.75, "Ru61": 0.63, "Ru63": -0.68, "Ru65": -0.01, "F69": 0.01}, "work_function_eV": 5.44, "dipole_e_Å": -0.29}, {"state": "the surface after the step", "is": "a minimum", "bonded_neighbours_Å": {"Ru61": "8 Ru at 2.60 to 2.70", "Ru63": "8 Ru at 2.60 to 2.70"}, "bader_charges_e": {"Ru61": -0.05, "Ru63": -0.05}, "moments_muB": {"cell": 0.0, "Ru61": 0.77, "Ru63": -0.77}, "work_function_eV": 4.86, "cell's_moment_by_method_muB": {"r²SCAN+rVV10": 0.0, "rev-vdW-DF2": 0.0, "RPBE": 0.0}, "dipole_e_Å": 0.01}, {"state": "the leaving gas", "is": "a molecule of RuO₃F", "lengths_Å": {"Ru65–F69": 1.84}, "bonded_neighbours_Å": {"Ru65": "O66 1.68, O68 1.68, O67 1.71, F69 1.84", "F69": "Ru65 1.84"}, "bader_charges_e": {"Ru65": 2.31, "F69": -0.52}, "moments_muB": {"molecule": 1.0, "Ru65": 0.48, "O67": 0.42}, "homo_lumo_gap_eV": {"r²SCAN+rVV10": 0.75}}]}, "structures": {"about": "Positions in Å of the reacting groups and the atoms that hold them, with the vacuum along +z. The minima and saddles are r²SCAN+rVV10's. The slab is periodic in its plane, so two bonded atoms may be printed a cell apart.", "the path's start": "Ru54 1.36 1.08 12.93; Ru56 4.05 1.02 12.97; Ru57 0.04 -1.02 13.82; Ru59 2.70 -1.06 13.78; Ru60 -0.02 3.13 13.82; Ru61 5.44 -1.07 13.76; Ru62 2.71 3.22 13.79; Ru63 8.07 -1.07 13.74; Ru64 5.34 3.14 13.82; Ru65 2.63 1.10 15.12; O66 1.26 2.77 15.22; O67 4.00 2.65 15.26; O68 1.44 -0.52 15.25; F69 6.77 -1.09 15.39", "the saddle": "Ru54 1.36 1.08 12.93; Ru56 4.03 1.03 12.95; Ru57 0.01 -1.01 13.82; Ru59 2.68 -1.08 13.74; Ru60 0.00 3.13 13.82; Ru61 5.37 -1.08 13.79; Ru62 2.71 3.21 13.79; Ru63 8.12 -1.06 13.69; Ru64 5.35 3.12 13.82; Ru65 2.66 1.09 15.13; O66 1.29 2.70 15.22; O67 4.01 2.66 15.25; O68 1.44 -0.53 15.23; F69 4.89 -0.44 15.58", "the path's end": "Ru54 1.37 1.08 12.93; Ru56 4.03 1.04 12.93; Ru57 0.00 -1.00 13.82; Ru59 2.67 -1.09 13.74; Ru60 0.00 3.11 13.81; Ru61 5.37 -1.03 13.76; Ru62 2.71 3.22 13.79; Ru63 8.11 -1.07 13.70; Ru64 5.36 3.12 13.81; Ru65 2.72 1.09 15.15; O66 1.34 2.56 15.21; O67 4.01 2.69 15.26; O68 1.45 -0.54 15.22; F69 4.30 -0.22 15.57"}, "notes_on_the_results": {"doubts": ["In r²SCAN+rVV10 this slab is slightly lower with weak magnetic moments, which are probably an artefact of the functional.", "The program warned of the electronic state or energy of the path's end (unconfirmed state)."]}, "run_times": ["search for an adatom's site with the learned potential PET-MAD and D3(BJ), 2 runs (69 atoms): 974 to 1,077 s each on 16 vCPUs (AMD EPYC).", "r²SCAN+rVV10 relaxation, with the learned potential PET-MAD choosing the steps, 12 runs (64 to 69 atoms): 197 to 2,655 s each on 16 vCPUs (AMD EPYC, AMD EPYC 9755, Intel Xeon, Intel Xeon 6975P-C).", "r²SCAN+rVV10 single point, with a search for lower electronic states, 15 runs (64 to 69 atoms): 1,083 to 8,646 s each on 16 vCPUs (AMD EPYC, AMD EPYC 9755, Intel Xeon, Intel Xeon 6975P-C, Intel Xeon Platinum 8259CL).", "r²SCAN+rVV10 relaxations of a molecule in the DFT code, from several shapes and spins (5 atoms): 1,970 s on 8 vCPUs (Intel Xeon).", "search for the step's paths with the learned potential PET-MAD and D3(BJ) (69 atoms): 408 s on 16 vCPUs (AMD EPYC).", "starts for a second search with the learned potential PET-MAD and D3(BJ) (69 atoms): 222 s on 8 vCPUs (Intel Xeon).", "searches for saddles and their ends with a learned potential, and not DFT, 6 runs (69 atoms): 26 to 79 s each on one shared H100.", "single points on a second search's paths with the learned potential PET-MAD and D3(BJ) (69 atoms): 80 s on 4 vCPUs (Intel Xeon).", "r²SCAN+rVV10 search for saddles and their ends in the DFT code, with the learned potential PET-MAD choosing the steps (69 atoms): 15,333 s on 16 vCPUs (Intel Xeon Platinum 8488C).", "r²SCAN+rVV10 relaxation of a molecule in the DFT code, with the learned potential PET-MAD choosing the steps, 2 runs (5 atoms): 151 to 343 s each on 8 vCPUs (AMD EPYC, AMD EPYC 9755).", "r²SCAN+rVV10 single point of a molecule in the DFT code, with a search for lower electronic states, 2 runs (5 atoms): 58 to 90 s each on 8 vCPUs (AMD EPYC, AMD EPYC 9755).", "rev-vdW-DF2 single point of a molecule in the DFT code, with a search for lower electronic states (5 atoms): 40 s on 8 vCPUs (AMD EPYC).", "RPBE single point of a molecule in the DFT code, with a search for lower electronic states (5 atoms): 40 s on 8 vCPUs (AMD EPYC).", "rev-vdW-DF2 single point, with a search for lower electronic states, 2 runs (69 atoms): 529 to 601 s each on 16 vCPUs (AMD EPYC 9755, Intel Xeon 6975P-C).", "RPBE single point, with a search for lower electronic states, 2 runs (69 atoms): 603 to 771 s each on 16 vCPUs (AMD EPYC 9755).", "rev-vdW-DF2 single points on 3 structures in the DFT code, with a search for lower electronic states (69 atoms): 2,097 s on 16 vCPUs (Intel Xeon 6975P-C).", "RPBE single points on 3 structures in the DFT code, with a search for lower electronic states (69 atoms): 1,707 s on 16 vCPUs (Intel Xeon 6975P-C).", "r²SCAN+rVV10 force constants by finite differences in the DFT code, 4 runs (64 to 69 atoms): 5,222 to 6,600 s each on 16 vCPUs (Intel Xeon, Intel Xeon 6975P-C).", "r²SCAN+rVV10 force constants by finite differences in the DFT code (5 atoms): 393 s on 8 vCPUs (AMD EPYC).", "relaxations with a learned potential, and not DFT (69 atoms): 1 s on one shared H100."]}